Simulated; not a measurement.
{"formula": "ZnPdScO4", "space_group": "C2/c", "property": "a calculation that gave no result", "of": {"calculation": "magnetocrystalline anisotropy", "settings": {"functional": "r2SCAN", "self-consistent": false}}, "method": {"name": "magnetocrystalline anisotropy, for the crystal as relaxed in r²SCAN", "program": "dft"}, "notes": ["The remaining notes are on the crystal's structure and ground state.", "r²SCAN can choose the wrong magnetic order, or give one to a crystal that really has none."], "caution": "The crystal's structure or ground state is in some doubt; see the notes after the results.", "structure": {"cell": {"a": 8.584, "b": 8.464, "c": 6.197, "beta": 133.33}, "sites": [["Zn", "4e", 0, 0.3649, 0.25], ["Pd", "4a", 0, 0, 0], ["Sc", "4c", 0.25, 0.25, 0], ["O", "8f", 0.0088, 0.2414, 0.5293], ["O", "8f", 0.2434, 0.0029, 0.0103]], "relaxed_in": "r²SCAN", "starting_structure": "a calculated one from the Alexandria database"}, "ground_state": {"method": "r²SCAN", "program": "dft", "energy_above_hull_meV_per_atom": 84, "magnetic_order": "antiferromagnetic"}, "notes_on_the_results": {"notes": ["The anisotropy is not settled, since second variation couldn't be solved, and self-consistent runs alone aren't made for an order of so low a symmetry. The finest k-mesh has 75 points, with a smearing of 0.05 eV.", "The remaining notes are on the crystal's structure and ground state.", "The crystal's relaxation began in space group Imma with 14 atoms in the primitive cell, and didn't keep that symmetry.", "Without a U, the gap in r²SCAN of a compound with moments on an open d shell can be several times too narrow."]}, "run_times": {"this_calculation": ["r²SCAN single point with force-theorem magnetic anisotropy, stopped by an error (28 atoms, 75 k-points, spin-polarised): 1.8 min on 16 vCPUs (AMD EPYC).", "r²SCAN single point (28 atoms, 75 k-points, spin-polarised): 29 s on 16 vCPUs (AMD EPYC).", "pymatgen, Ewald sums of magnetic dipoles: 1 s on 4 vCPUs (AMD EPYC).", "Together these used 36 vCPU-minutes."]}}